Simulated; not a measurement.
{"formula": "Mg2ZrSnO6", "space_group": "R3", "property": "effective masses", "method": {"name": "r²SCAN without spin–orbit coupling or phonons, as the bare bands' conductivity masses, averaged over each edge's carriers at 300 K", "program": "The DFT code and BoltzTraP2 26.3.1", "known_error": "We have no test on bands as narrow as its holes', whose masses depend strongly on the functional, and whose real carriers often hop as small polarons, while in our tests the electrons' masses of 12 semiconductors were 8% off HSE06's."}, "notes": ["A carrier's mass is the harmonic mean over directions.", "The distance to the next band is the least at one k-point, among the states within 0.1 eV of the edge.", "Coordinates of k are in the reciprocal axes of the conventional cell.", "The remaining notes are on the crystal's structure and ground state.", "The gap in r²SCAN is typically 20 to 30% too narrow, by our tests."], "values": {"electron_mass_mₑ": 0.56, "electron_masses_by_direction_mₑ": {"in the ab plane": 0.51, "along c": 0.7}, "electron_density_of_states_mass_mₑ": 0.55, "effective_density_of_conduction_states_at_300_K_per_cm3": 1e+19, "conduction_bottom_at": "Γ", "distance_to_the_next_conduction_band_eV": 1.05, "hole_mass_mₑ": 5.3, "hole_masses_by_direction_mₑ": {"in the ab plane": 5.8, "along c": 4.6}, "hole_density_of_states_mass_mₑ": 17, "effective_density_of_valence_states_at_300_K_per_cm3": 1.8e+21, "valence_top_at": "near k = (0.36, 0.18, 0.27)", "distance_to_the_next_valence_band_eV": 0.0}, "structure": {"cell": {"a": 5.262, "c": 14.176}, "sites": [["Mg", "3a", 0, 0, 0], ["Mg", "3a", 0, 0, 0.4961], ["Zr", "3a", 0, 0, 0.2098], ["Sn", "3a", 0, 0, 0.7063], ["O", "9b", 0.0338, 0.3601, 0.7713], ["O", "9b", 0.0349, 0.6695, 0.2725]], "relaxed_in": "r²SCAN", "starting_structure": "a calculated one from the Alexandria database"}, "ground_state": {"method": "r²SCAN", "program": "dft", "energy_above_hull_meV_per_atom": 35, "magnetic_order": "none"}, "run_times": {"this_property": ["r²SCAN single point with band energies, 2 runs (10 atoms, 98 k-points): 5 s (bands at 1 k-point) and 8 s (bands at 78 k-points) on 4 vCPUs (AMD EPYC).", "r²SCAN single point with band energies, 4 runs (10 atoms, 98 k-points): from 10 s (bands at 293 k-points) to 17 s (bands at 320 k-points) on 16 vCPUs (AMD EPYC), summing to 47 s.", "BoltzTraP2, band interpolation and Boltzmann transport (10 atoms, 6 bands, 598 irreducible k-points): 9 s on 4 vCPUs (AMD EPYC).", "Together these used 14 vCPU-minutes."]}}